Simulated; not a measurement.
{"formula": "C12H16Br2CuN8", "space_group": "C2/c", "property": "Bader charges", "method": {"name": "r²SCAN+rVV10, with Bader's analysis of the density", "program": "our DFT code", "known_error": "In our tests on over 100 crystals, our DFT code's and VASP's mean charges of an element differed by 0.01 e in the median, and by about 0.3 e at most, in perchlorates, where our DFT code's match a calculation with all the electrons."}, "notes": ["Sites are numbered by element in the order of the structure's list, and are given only where an element's atoms differ by 0.05 e or more.", "A Bader charge is not an oxidation state: in a salt it's usually smaller, and in an alloy it also counts how the atoms share the space.", "Our own script averages the atoms' charges, and gives any maximum of the density on a bond between two like atoms of a non-metal or metalloid to those atoms.", "The remaining notes are on the crystal's structure and ground state.", "Without a U, the gap in r²SCAN+rVV10 of a compound with moments on an open d shell can be several times too narrow.", "r²SCAN+rVV10 can choose the wrong magnetic order, or give one to a crystal that really has none."], "caution": "The crystal's structure or ground state is in some doubt; see the notes after the results.", "values": {"mean_charges_e": {"Cu": 1.12, "C": 0.62, "N": -1.33, "H": 0.22, "Br": -0.74}, "charges_of_unlike_sites_e": {"C1": 0.39, "C2": 0.43, "C3": 1.07, "C4": 1.05, "C5": 0.42, "C6": 0.36, "N1": -1.36, "N2": -1.3, "N3": -1.36, "N4": -1.3, "H1": 0.12, "H2": 0.49, "H3": 0.12, "H4": 0.17, "H5": 0.5, "H6": 0.12, "H7": 0.14, "H8": 0.13}, "mean_basin_volumes_Å3": {"Cu": 11.5, "C": 10.2, "N": 13.7, "H": 5.1, "Br": 39.4}}, "structure": {"cell": {"a": 14.462, "b": 8.921, "c": 14.005, "beta": 116.55}, "sites": [["Cu", "4c", 0.25, 0.25, 0], ["C", "8f", 0.0316, 0.0188, 0.6366], ["C", "8f", 0.0254, 0.1478, 0.8946], ["C", "8f", 0.1342, 0.0364, 0.4368], ["C", "8f", 0.1677, 0.3291, 0.1542], ["C", "8f", 0.1951, 0.3097, 0.7706], ["C", "8f", 0.2276, 0.2804, 0.6947], ["N", "8f", 0.0388, 0.0955, 0.3907], ["N", "8f", 0.1286, 0.1115, 0.9401], ["N", "8f", 0.1855, 0.3068, 0.256], ["N", "8f", 0.2389, 0.2591, 0.1358], ["H", "8f", 0.0009, 0.2628, 0.8881], ["H", "8f", 0.026, 0.2084, 0.3836], ["H", "8f", 0.1138, -0.0007, 0.675], ["H", "8f", 0.1047, 0.3953, 0.0973], ["H", "8f", 0.1454, 0.3546, 0.2931], ["H", "8f", 0.1297, 0.3737, 0.7652], ["H", "8f", 0.2048, 0.1005, 0.4681], ["H", "8f", 0.196, 0.313, 0.6119], ["Br", "8f", 0.0927, 0.4581, 0.414]], "relaxed_in": "r²SCAN+rVV10", "starting_structure": "a measured one from the Crystallography Open Database"}, "ground_state": {"method": "r²SCAN+rVV10", "program": "our DFT code", "energy_above_hull_meV_per_atom": 178, "magnetic_order": "ferromagnetic", "kind_of_order_is_decided_in_this_method": false}, "notes_on_the_results": {"notes": ["The remaining notes are on the crystal's structure and ground state.", "Its volume ends 5% smaller than in the measured structure from which it began. The calculation leaves out thermal and zero-point expansion.", "The magnetic order is undecided, since the lowest states are too close to rank with confidence. The spins lie 7.5 Å or more apart and hardly couple, so they would be paramagnetic at all but the lowest temperatures."]}, "run_times": {"this_property": ["Our DFT code, r²SCAN+rVV10 single point with Bader charges (78 atoms, 63 k-points, spin-polarised): 2.6 min on 16 vCPUs (Intel Xeon)."]}}